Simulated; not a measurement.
{"formula": "FrHgF3", "space_group": "Pm-3m", "property": "refractive index and optical absorption", "method": {"name": "r²SCAN by independent particles, moved to HSE06's gap, without excitons, local fields, phonons or spin–orbit coupling", "program": "dft", "known_error": "In our tests on 54 crystals with direct gaps over 1.2 eV, it missed the refractive index measured below the gap by 3% on average, while Abbe numbers were about a quarter too high, and absorption near the edge was often only half the measured."}, "notes": ["The onsets share the error of HSE06's gap. In our tests on 150 semiconductors to which it gave 1 to 4 eV, HSE06 missed the measured gap by 0.3 eV on average, and was up to about 1 eV too narrow in ionic ones.", "The remaining notes are on the crystal's structure and ground state.", "Nearly all the compounds of Fr from which the hull is built are copies of like elements' compounds, so a missing competing phase is likelier than usual.", "The gap of a halide in r²SCAN is typically 25 to 35% too narrow, by our tests.", "With spin–orbit coupling a gap in r²SCAN is usually too narrow, so it needn't be nearer the real one than the gap without."], "caution": "Some of these results are doubtful; see the notes after them.", "structure": {"cell": {"a": 4.614}, "sites": [["Fr", "1a", 0, 0, 0], ["Hg", "1b", 0.5, 0.5, 0.5], ["F", "3c", 0, 0.5, 0.5]], "relaxed_in": "r²SCAN", "starting_structure": "a guess, made by putting other elements into another crystal's structure, with its cell estimated from like compounds, by learned potentials and a fit to DFT's volumes"}, "values": {"refractive_index_at_long_wavelengths": 1.72, "electronic_permittivity": 2.94, "refractive_index_at_589_nm": 1.75, "abbe_number": null, "onset_of_direct_absorption_at_1_per_μm_eV": 4.42, "onset_above_band_gap_eV": 2.06, "onset_of_direct_absorption_at_10_per_μm_eV": 5.24, "direct_absorption_at_589_nm_per_μm": 0, "efficiency_of_an_ideal_solar_cell_0.5_μm_thick_by_direct_absorption_percent": 0.0}, "ground_state": {"method": "r²SCAN", "program": "dft", "energy_above_hull_meV_per_atom": 0, "magnetic_order": "none"}, "notes_on_the_results": {"notes": ["Every transition is moved up by 1.33 eV, which makes the least direct gap 4.40 eV, as in HSE06. The band gap in HSE06 is 2.36 eV, and without phonons nothing is absorbed between the two.", "The transition across r²SCAN's least direct gap, at Γ, is allowed: its Kane energy 2|p|²/m is 3.29 eV, as a mean over polarisations. That is summed over the 3 transitions within about 0.03 eV of the lowest.", "Up to 11 eV, the mean ε₂, smoothed by 0.1 eV, has peaks of 3.5 at 6.0 eV, 1.6 at 7.1 eV and 0.83 at 9.8 eV.", "The index rises by 0.0225 from 656 to 486 nm, for an Abbe number of 33.2, which doesn't count, since with phonons the crystal would absorb some of that light across its indirect gap.", "Sunlight (AM1.5G) offers 8.0 mA/cm² above the band gap of 2.36 eV, of which a film 500 nm thick on a mirror, with no reflection at its front, absorbs 0.0 by direct transitions. With only the radiative loss of a perfect absorber with that gap, a film's efficiency would be 0.0%. With so indirect a gap a real film also absorbs with a phonon's help, as silicon does, and could be far more efficient.", "Spin–orbit coupling, which is left out, narrows the least direct gap by 0.52 eV, and may move the onsets by as much. A solar cell's efficiency could be far from this one."]}, "run_times": {"this_property": ["HSE06 single point (5 atoms, 128 k-points): 9 s on 16 vCPUs (Intel Xeon).", "r²SCAN single point with independent-particle optics, 2 runs (5 atoms, 256 k-points): 22 s (1 k-point for the optics, 10 empty bands) and 57 s (20 empty bands, k·p interpolation between the k-points) on 4 vCPUs (Intel Xeon).", "Together these used 7.7 vCPU-minutes."]}}